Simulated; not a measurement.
{"material": "amorphous SiO₂/largely crystalline HfO₂ with an oxide layer of Rb, at 10.9×10¹⁴ cations/cm²", "family": "thinner and thicker dipole layers between amorphous silica and largely crystalline hafnia", "design": {"dopant": "Rb", "codopant": null, "share": 50, "cations": 12}, "added_cations_1e14_per_cm2": {"Rb": 10.88}, "method": "Learned potentials made this structure. NEP89 quenched the two films, and PET-MAD relaxed them, and then, with every mass set to 25 u, melted the middle of the stack at 5000 K, held it at 3200 K for 4.5 ps, cooled it to 1400 K in 9 ps and then to 100 K, and relaxed it. r²SCAN at 500 eV (PAW, Γ point, dipole correction) then relaxed it for up to 12 steps, towards 0.12 eV/Å. Atoms tagged 0 stayed where the potentials put them, and those tagged 2 moved as one body. The undoped stacks' and crystalline oxides' values were calculated beforehand in the DFT code, with the same PAW files. A threshold shift is the vacuum step of a blank, which is the same stack with a layer of HfO₂, less this stack's. The blank's layer has as many cations as this one. What HSE06 adds to the blank is taken from a blank with eight. No cell was tested for whether bonds still join the silica to the hafnia.", "check_against_measurements": "At this dose the method failed its check. With La, Al and Y, mean shifts from the blank were 0.37 V off, where predicting no shift gives 0.29, though the three came out in the measured order. From the stack with no layer, which wasn't the check's zero, they were 0.20 V off. The measured values were interpolated or scaled from other doses, and the other elements and quantities are unchecked at this one. No measured shift was compared for Rb.", "limits": "There is no silicon channel, gate metal or fixed charge, and the layer was put at the interface by hand. The potentials have no explicit long-range electrostatics. PET-MAD's energies favour large dipoles more than r²SCAN's do, so it probably exaggerates differences between layers. The slab's free faces can set its gap. The melt's height is fixed by an assumed volume for each oxide, which the added thickness mostly repeats.", "note": "This is one small glass. Its step scatters from glass to glass by 0.6 to 1.2 V, depending on the layer, so only the mean of many is a prediction. A state's shares are as the DFT code divides it among the atoms, and another division would give other shares.", "zero_of_the_shifts": "The blank only adds HfO₂ to HfO₂, which should shift nothing, yet its vacuum step lies 0.41 ± 0.05 V from that of the stack with no layer, for an unknown cause. So the zero of these shifts is unsure by about that much, and those from the blank were mostly more negative than the measured ones.", "threshold_shift_of_all_cells_V": {"mean": -2.973, "standard_error": 0.124, "cells": 98, "mean_from_the_stack_with_no_layer": -2.576}, "r2SCAN": {"vacuum_step_hafnia_less_silica_eV": 1.958, "slab_gap_eV": 2.14, "highest_filled_state_shares": {"Si": 0.0, "O": 0.91, "Hf": 0.04, "Rb": 0.05}, "lowest_empty_state_shares": {"Si": 0.22, "O": 0.68, "Hf": 0.0, "Rb": 0.09}, "threshold_shift_V": -3.462, "largest_force_left_eV_per_angstrom": 0.378, "dopants": {"Rb": {"effective_coordination_number": 4.58, "oxygen_bond_angstrom": 2.851, "share_of_its_oxygens_on_Si": 0.57, "share_of_its_oxygens_on_Hf": 0.43}}, "Si_O_Si_bridges": 45, "oxygens_on_one_Si": 6, "O_O_bonds": 0}, "structure_from_the_learned_potentials": {"cell_angstrom": [10.5, 10.5, 31.0], "elements": "Si O Si O O O O O O Si O O Si O O O Si O O O Si O O O Si O O O O O Si O Si Si Si Si Si Si O O O O O Si Si O O O Si O O Si O Si Si O O Si O Si O O O O Si O O O O O Si O O Hf O O O O O O O O Hf Hf O Hf O O Hf O O O O O O O O O Hf Hf Hf Hf Hf Hf Hf O Hf O O O O O Hf Hf Hf Hf O O O Hf O O O Hf O O O Hf O O O O O Hf Hf O O O O Hf O Hf O O Rb O Rb Rb Rb Rb O Rb Rb O O Rb Rb O Rb O Rb Rb", "tags": "001010011000010001111111000001010000111000110110110101100110010001101110211221221112112121212112221212111221111211212211222211222212122112121221111111111111111111", "positions_angstrom": [[4.132, 8.754, 5.973], [2.688, 8.373, 5.271], [0.287, 0.325, 13.64], [7.721, 10.191, 6.334], [7.296, 7.237, 12.554], [3.812, 10.216, 6.581], [1.936, 1.716, 6.091], [4.168, 2.564, 10.396], [0.097, 9.554, 14.71], [5.612, 3.394, 6.685], [0.353, 2.418, 8.181], [10.269, 0.332, 6.687], [8.254, 7.881, 8.508], [9.399, 2.981, 10.341], [8.756, 3.938, 7.943], [3.432, 5.638, 8.391], [9.342, 2.672, 8.774], [3.01, 10.493, 10.492], [3.75, 9.074, 12.462], [6.848, 2.783, 10.75], [2.886, 8.984, 11.1], [1.13, 8.492, 16.923], [1.679, 6.032, 12.52], [1.36, 6.287, 9.97], [0.407, 1.832, 6.643], [3.043, 1.366, 8.36], [9.001, 9.326, 8.491], [4.945, 4.82, 6.261], [0.233, 7.231, 5.592], [1.38, 8.468, 11.426], [9.237, 6.753, 6.031], [3.428, 7.887, 9.987], [8.638, 3.799, 6.316], [2.546, 6.866, 9.016], [3.883, 5.871, 6.836], [1.753, 7.31, 6.118], [0.884, 6.905, 11.413], [1.398, 5.565, 14.111], [5.485, 0.9, 9.378], [9.83, 2.774, 5.815], [2.514, 5.866, 5.941], [5.71, 3.415, 8.289], [4.427, 0.218, 14.544], [3.254, 9.939, 13.855], [7.04, 8.724, 6.115], [2.757, 5.093, 14.733], [1.956, 0.379, 13.428], [8.46, 1.379, 8.296], [5.682, 2.545, 9.665], [10.401, 1.784, 14.42], [4.424, 7.41, 6.861], [8.198, 6.671, 11.408], [5.634, 8.903, 5.311], [8.208, 3.52, 11.325], [9.59, 3.207, 14.204], [9.16, 6.843, 7.654], [8.917, 5.226, 5.603], [3.862, 1.073, 9.693], [7.908, 7.441, 9.993], [3.354, 1.25, 6.792], [6.888, 8.104, 7.636], [9.81, 6.815, 11.669], [7.098, 3.296, 6.019], [4.581, 2.198, 6.28], [8.854, 0.055, 7.446], [2.642, 8.704, 14.759], [8.654, 3.109, 12.8], [1.863, 7.658, 7.738], [7.922, 5.078, 11.141], [9.979, 0.268, 12.312], [1.138, 8.411, 15.361], [8.114, 7.74, 5.368], [9.151, 1.496, 25.675], [6.48, 1.474, 19.746], [5.238, 1.492, 21.528], [6.342, 1.494, 25.725], [9.152, 4.999, 25.672], [7.919, 8.499, 22.022], [1.412, 3.245, 23.913], [3.908, 8.495, 25.676], [8.247, 4.98, 22.025], [10.493, 8.519, 22.159], [1.329, 8.429, 20.672], [10.446, 10.243, 25.302], [7.76, 10.279, 19.954], [4.174, 3.251, 21.558], [3.902, 1.501, 25.671], [7.918, 6.723, 20.055], [7.78, 1.496, 24.202], [5.182, 10.239, 19.698], [3.943, 6.744, 23.716], [10.386, 1.274, 21.365], [9.158, 8.497, 25.675], [5.401, 4.997, 22.007], [1.417, 5.109, 18.18], [3.899, 4.999, 25.676], [6.341, 4.994, 25.726], [3.937, 3.252, 23.716], [6.67, 4.994, 20.489], [5.196, 6.745, 25.302], [6.52, 8.502, 19.818], [2.531, 4.997, 24.2], [9.18, 2.996, 21.601], [9.164, 6.911, 21.649], [4.149, 6.764, 21.559], [6.662, 3.246, 23.912], [10.449, 6.746, 25.297], [2.42, 10.229, 20.258], [5.401, 6.501, 19.916], [7.992, 1.415, 22.098], [0.254, 6.521, 20.515], [9.188, 3.244, 23.718], [1.67, 5.062, 20.062], [1.521, 1.7, 20.26], [7.779, 4.996, 24.201], [4.094, 10.268, 21.49], [9.191, 10.244, 23.718], [1.093, 4.996, 25.723], [10.26, 9.363, 19.846], [9.176, 10.12, 21.469], [1.092, 1.494, 25.729], [6.348, 8.497, 25.727], [6.666, 10.245, 23.91], [5.192, 3.246, 25.3], [5.214, 8.512, 21.542], [6.449, 1.557, 17.834], [6.667, 6.747, 23.915], [5.199, 10.244, 25.3], [1.416, 10.246, 23.913], [3.942, 10.242, 23.719], [0.31, 3.626, 20.594], [9.192, 6.747, 23.715], [2.851, 3.272, 19.991], [2.535, 8.497, 24.202], [2.528, 1.496, 24.202], [2.78, 1.588, 22.066], [2.809, 5.033, 21.995], [1.418, 6.747, 23.908], [5.471, 3.463, 19.899], [10.442, 3.244, 25.302], [2.738, 6.944, 20.053], [7.784, 8.496, 24.203], [1.099, 8.494, 25.725], [2.777, 8.473, 22.141], [6.579, 9.954, 16.068], [0.228, 4.39, 13.93], [3.305, 10.285, 17.641], [4.595, 6.265, 12.678], [6.025, 2.736, 15.514], [9.644, 3.399, 17.885], [6.469, 8.247, 17.933], [3.758, 6.729, 17.483], [2.701, 3.215, 16.915], [8.61, 3.634, 15.355], [0.671, 6.902, 14.793], [9.682, 10.489, 17.56], [9.745, 6.923, 18.009], [1.162, 1.563, 18.388], [7.592, 10.076, 11.436], [7.96, 3.215, 20.035], [1.462, 2.687, 11.625], [8.402, 6.447, 14.857]]}, "structure_after_r2SCAN": {"cell_angstrom": [10.5, 10.5, 31.0], "elements": "Si O Si O O O O O O Si O O Si O O O Si O O O Si O O O Si O O O O O Si O Si Si Si Si Si Si O O O O O Si Si O O O Si O O Si O Si Si O O Si O Si O O O O Si O O O O O Si O O Hf O O O O O O O O Hf Hf O Hf O O Hf O O O O O O O O O Hf Hf Hf Hf Hf Hf Hf O Hf O O O O O Hf Hf Hf Hf O O O Hf O O O Hf O O O Hf O O O O O Hf Hf O O O O Hf O Hf O O Rb O Rb Rb Rb Rb O Rb Rb O O Rb Rb O Rb O Rb Rb", "tags": "001010011000010001111111000001010000111000110110110101100110010001101110211221221112112121212112221212111221111211212211222211222212122112121221111111111111111111", "positions_angstrom": [[4.132, 8.754, 5.973], [2.688, 8.373, 5.271], [0.258, 0.25, 13.541], [7.721, 10.191, 6.334], [7.367, 7.234, 12.604], [3.812, 10.216, 6.581], [1.936, 1.716, 6.091], [4.173, 2.507, 10.389], [-0.006, 9.4, 14.458], [5.612, 3.394, 6.685], [0.353, 2.418, 8.181], [10.269, 0.332, 6.687], [8.254, 7.881, 8.508], [9.379, 2.993, 10.332], [8.756, 3.938, 7.943], [3.432, 5.638, 8.391], [9.342, 2.672, 8.774], [3.001, 10.43, 10.443], [3.783, 9.099, 12.446], [6.84, 2.762, 10.714], [2.902, 8.936, 11.11], [0.855, 7.958, 16.594], [1.693, 5.758, 12.317], [1.318, 6.285, 9.871], [0.407, 1.832, 6.643], [3.043, 1.366, 8.36], [9.001, 9.326, 8.491], [4.945, 4.82, 6.261], [0.233, 7.231, 5.592], [1.438, 8.348, 11.475], [9.237, 6.753, 6.031], [3.445, 7.87, 9.963], [8.638, 3.799, 6.316], [2.546, 6.866, 9.016], [3.883, 5.871, 6.836], [1.753, 7.31, 6.118], [0.898, 6.798, 11.368], [1.31, 5.374, 13.926], [5.479, 0.872, 9.312], [9.83, 2.774, 5.815], [2.514, 5.866, 5.941], [5.71, 3.415, 8.289], [4.315, 0.018, 14.73], [3.185, 9.836, 13.891], [7.04, 8.724, 6.115], [2.641, 4.977, 14.651], [1.936, 0.353, 13.488], [8.46, 1.379, 8.296], [5.677, 2.508, 9.652], [10.263, 1.63, 14.381], [4.424, 7.41, 6.861], [8.211, 6.646, 11.427], [5.634, 8.903, 5.311], [8.179, 3.497, 11.338], [9.514, 3.096, 14.187], [9.16, 6.843, 7.654], [8.917, 5.226, 5.603], [3.865, 1.026, 9.685], [7.905, 7.414, 9.984], [3.354, 1.25, 6.792], [6.888, 8.104, 7.636], [9.826, 6.761, 11.57], [7.098, 3.296, 6.019], [4.581, 2.198, 6.28], [8.854, 0.055, 7.446], [2.487, 8.508, 14.576], [8.535, 2.998, 12.803], [1.863, 7.658, 7.738], [7.903, 5.056, 11.157], [10.13, 0.324, 12.117], [0.952, 8.164, 15.065], [8.114, 7.74, 5.368], [9.444, 0.487, 25.528], [6.906, 0.433, 19.874], [5.526, 0.481, 21.49], [6.635, 0.485, 25.579], [9.445, 3.989, 25.526], [8.222, 7.462, 21.886], [1.705, 2.236, 23.767], [4.2, 7.486, 25.53], [8.552, 3.998, 21.897], [10.798, 7.502, 22.055], [1.623, 7.394, 20.575], [10.739, 9.234, 25.155], [8.056, 9.15, 19.89], [4.463, 2.244, 21.433], [4.195, 0.492, 25.524], [8.221, 5.731, 19.894], [8.072, 0.486, 24.056], [5.491, 9.339, 19.511], [4.236, 5.735, 23.57], [10.666, 0.27, 21.171], [9.451, 7.488, 25.529], [5.689, 4.002, 21.874], [1.751, 4.136, 17.993], [4.192, 3.989, 25.53], [6.634, 3.985, 25.58], [4.23, 2.243, 23.57], [6.989, 3.985, 20.402], [5.489, 5.736, 25.155], [6.843, 7.436, 19.651], [2.824, 3.987, 24.054], [9.524, 2.012, 21.479], [9.469, 5.897, 21.517], [4.444, 5.756, 21.417], [6.955, 2.236, 23.766], [10.742, 5.736, 25.151], [2.689, 9.224, 20.109], [5.699, 5.46, 19.731], [8.256, 0.424, 21.847], [0.573, 5.487, 20.398], [9.481, 2.235, 23.572], [1.994, 4.045, 19.891], [1.811, 0.725, 20.094], [8.072, 3.986, 24.055], [4.37, 9.27, 21.326], [9.484, 9.235, 23.571], [1.386, 3.987, 25.577], [10.563, 8.308, 19.72], [9.502, 9.083, 21.358], [1.385, 0.485, 25.583], [6.641, 7.488, 25.581], [6.958, 9.235, 23.763], [5.485, 2.236, 25.153], [5.509, 7.51, 21.297], [7.265, 0.642, 17.973], [6.96, 5.738, 23.769], [5.492, 9.234, 25.154], [1.708, 9.237, 23.767], [4.235, 9.233, 23.572], [0.629, 2.623, 20.432], [9.485, 5.738, 23.569], [3.17, 2.278, 19.856], [2.828, 7.487, 24.055], [2.821, 0.487, 24.056], [3.056, 0.59, 21.887], [3.099, 4.043, 21.816], [1.711, 5.738, 23.761], [5.816, 2.42, 19.787], [10.735, 2.235, 25.156], [3.043, 5.953, 19.884], [8.077, 7.486, 24.056], [1.392, 7.485, 25.578], [3.106, 7.466, 21.987], [6.386, 9.437, 16.276], [0.208, 4.153, 13.745], [3.233, 9.278, 17.51], [4.56, 6.327, 13.084], [6.242, 2.726, 16.916], [9.874, 2.486, 17.807], [6.868, 7.249, 17.705], [4.053, 5.711, 17.448], [2.347, 2.323, 16.144], [8.658, 3.592, 15.402], [0.491, 6.744, 14.327], [9.63, 9.67, 17.665], [10.116, 5.994, 17.874], [1.436, 0.633, 18.201], [7.61, 10.042, 11.792], [8.31, 2.318, 19.954], [1.476, 2.635, 11.613], [8.116, 6.426, 15.246]]}, "run_times": ["melt and quench of 2 cells with the learned potential PET-MAD, 64 runs (162 atoms): 3,650 to 7,437 s each on 4 vCPUs (AMD EPYC).", "r²SCAN relaxation, 106 runs (162 atoms): 187 to 972 s each on 16 vCPUs (AMD EPYC, Intel Xeon).", "HSE06 single point, 4 runs (162 atoms): 448 to 1,031 s each on 16 vCPUs (AMD EPYC, Intel Xeon).", "r²SCAN relaxation (162 atoms): 435 s on 16 vCPUs (AMD EPYC)."]}